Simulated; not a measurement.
{"formula": "Zr", "space_group": "P6_3/mmc", "property": "relaxed structure and ground state", "method": {"name": "optB88-vdW", "program": "VASP 6.6.1", "in_general": "The crystal is relaxed with density functional theory in VASP, a plane-wave PAW code, using optB88-vdW, a nonlocal van der Waals functional, with spin. DFT starts from a learned potential's guess (PET-MAD or PET-OMat) where that lies near the starting structure, and from the starting structure too where the guess goes far. A few collinear magnetic orders are tried wherever a moment survives, and the relaxation keeps the starting symmetry unless such an order lowers it. All this is at 0 K, for perfectly ordered crystals, without zero-point energy, spin–orbit coupling or a Hubbard U. VASP gives the energies, forces and stresses, and our own optimiser moves the atoms and the cell, with the stress corrected for the finite cutoff."}, "structure": {"cell": {"a": 3.216, "c": 5.156}, "sites": [["Zr", "2c", "1/3", "2/3", 0.25]], "relaxed_in": "optB88-vdW", "starting_structure": "a measured one from the Crystallography Open Database", "before_relaxation": {"space_group": "P6_3/mmc", "cell": {"a": 3.232, "c": 5.147}, "sites": [["Zr", "2c", "1/3", "2/3", 0.25]]}}, "values": {"volume_Å3_per_atom": 23.09, "density_g_per_cm3": 6.56, "formation_energy_eV_per_atom": 0.0, "band_gap_eV": 0.0, "magnetic_order": "none"}, "measured": ["Measured at an unlisted temperature: a = 3.232 Å and c = 5.147 Å (Wyckoff, Crystal Structures, volume 1, 1963; COD 9008523). The relaxed volume is 0.8% smaller."], "notes_on_the_results": {"notes": ["Relaxed Zr: space group P6_3/mmc, 2 atoms in the primitive cell, 23.09 Å³ per atom, 6.56 g/cm³", "Neighbours: Zr has 12 Zr (6 at 3.18 and 6 at 3.22 Å) [anticuboctahedron].", "Formation energy: 0.000 eV per atom, from hcp Zr (space group P6_3/mmc).", "Magnetism: no moments. No lower state came from starting with parallel or opposed spins.", "Band gap (optB88-vdW): none, so it is a metal. The density of states at the Fermi level, averaged over about 0.1 eV, is 0.99 per eV per atom."]}, "run_times": {"this_calculation": ["VASP, optB88-vdW single point, 6 runs (light settings): from 16 s (2 atoms, 1,152 k-points) to 88 s (4 atoms, 576 k-points, spin-polarised) on 16 vCPUs, summing to 4.1 min.", "The learned potential PET-OMat, finite-difference Hessian to precondition DFT's relaxation, 2 runs (2 atoms): 11 s each on 4 vCPUs (AMD EPYC).", "VASP, optB88-vdW relaxation, 2 runs (2 atoms): 65 s (1,152 k-points, 4 steps) and 1.9 min (3,179 k-points, 3 steps) on 16 vCPUs.", "VASP, optB88-vdW single point with band energies (2 atoms, 1,152 k-points, bands at 188 k-points): 35 s on 16 vCPUs (AMD EPYC).", "Together these used 2.1 vCPU-hours."]}}